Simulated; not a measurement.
{"material": "amorphous SiO₂/largely crystalline HfO₂ with an oxide layer of 75% Li and 25% Sr", "family": "dipole layers between amorphous silica and largely crystalline hafnia", "design": {"dopant": "Sr", "codopant": "Li", "share": 75}, "added_cations_1e14_per_cm2": {"Li": 5.44, "Sr": 1.81}, "method": "Learned potentials made this structure. NEP89 quenched the two films, and PET-MAD relaxed them, and then, with every mass set to 25 u, melted the middle of the stack at 5000 K, held it at 3200 K for 4.5 ps, cooled it to 1400 K in 9 ps and then to 100 K, and relaxed it. r²SCAN at 500 eV (PAW, Γ point, dipole correction) then relaxed it for up to 12 steps, towards 0.12 eV/Å. Atoms tagged 0 stayed where the potentials put them, and those tagged 2 moved as one body. The undoped stacks' and crystalline oxides' values were calculated beforehand in the DFT code, with the same PAW files. A threshold shift is the vacuum step of a blank, which is the same stack with a layer of HfO₂, less this stack's.", "check_against_measurements": "This method missed its check: for six elements, differences between mean shifts were 0.32 V off, where 0.25 was allowed and predicting no change gives 0.44. That supports a large change's direction, and not its size. The other quantities are unchecked. No measured shift was compared for Li. Measured with Sr alone, in other stacks: the most negative of five caps of unknown dose (Kirsch et al., Applied Physics Letters, 2008), whose shifts were 0.25 to 0.6 V in size (Sivasubramani et al., VLSI Symposium 2007).", "limits": "There is no silicon channel, gate metal or fixed charge, and the layer was put at the interface by hand. The potentials have no explicit long-range electrostatics. PET-MAD's energies favour large dipoles more than r²SCAN's do, so it probably exaggerates differences between layers. The slab's free faces can set its gap. The melt's height is fixed by an assumed volume for each oxide, which the added thickness mostly repeats.", "note": "This is one small glass. Its step scatters from glass to glass by 0.6 to 1.2 V, depending on the layer, so only the mean of many is a prediction. A state's shares are as the DFT code divides it among the atoms, and another division would give other shares.", "zero_of_the_shifts": "The blank only adds HfO₂ to HfO₂, which should shift nothing, yet its vacuum step lies 0.26 ± 0.05 V from that of the stack with no layer, for an unknown cause. So the zero of these shifts is unsure by about that much, and those from the blank were mostly more negative than the measured ones.", "threshold_shift_of_all_cells_V": {"mean": -1.035, "standard_error": 0.076, "cells": 128, "mean_from_the_stack_with_no_layer": -0.77}, "r2SCAN": {"vacuum_step_hafnia_less_silica_eV": -0.293, "slab_gap_eV": 4.206, "highest_filled_state_shares": {"Si": 0.0, "O": 0.92, "Hf": 0.06, "Sr": 0.0, "Li": 0.02}, "lowest_empty_state_shares": {"Si": 0.0, "O": 0.4, "Hf": 0.6, "Sr": 0.0, "Li": 0.0}, "threshold_shift_V": -1.233, "largest_force_left_eV_per_angstrom": 0.111, "dopants": {"Li": {"effective_coordination_number": 2.78, "oxygen_bond_angstrom": 1.909, "share_of_its_oxygens_on_Si": 0.56, "share_of_its_oxygens_on_Hf": 0.5}, "Sr": {"effective_coordination_number": 4.93, "oxygen_bond_angstrom": 2.511, "share_of_its_oxygens_on_Si": 0.67, "share_of_its_oxygens_on_Hf": 0.44}}, "Si_O_Si_bridges": 43, "oxygens_on_one_Si": 10, "O_O_bonds": 0}, "structure_from_the_learned_potentials": {"cell_angstrom": [10.5, 10.5, 28.0], "elements": "Si Si O O Si O Si O Si Si O O O O O O Si O O Si O O Si O O O O O Si O O O O Si O O Si Si O O Si O Si Si O O Si Si O O O O O O Si O O O O O O O Si O O Si O Si Si O O Si O O O Hf Hf O Hf Hf O Hf Hf O O O O O O Hf O O O O O O O O O Hf Hf O O O Hf Hf O O O Hf O O O O Hf O Hf O O Hf Hf O Hf Hf Hf Hf O O O O O Hf O Hf O O O O O Hf O O O Hf O O O Sr Sr Li Li O O Li Li Li Li", "tags": "1010111100011110001000011011000000011001111000111010100111000110000100011122122211121221221112212221211211121222212111221211212111222211212111221111111111111", "positions_angstrom": [[9.488, 1.59, 12.108], [3.743, 7.962, 6.267], [9.426, 8.951, 10.586], [6.683, 7.696, 8.162], [9.307, 4.617, 12.305], [1.18, 7.729, 9.642], [4.24, 7.208, 15.852], [2.733, 5.647, 9.346], [7.82, 4.75, 7.32], [2.595, 2.684, 7.596], [5.491, 1.182, 6.433], [3.668, 0.06, 13.334], [4.437, 8.341, 14.727], [2.821, 2.165, 11.843], [6.802, 9.761, 10.021], [7.615, 5.301, 8.838], [2.109, 6.927, 8.576], [10.08, 1.79, 8.433], [6.141, 6.71, 10.579], [6.416, 6.373, 9.046], [4.412, 10.348, 8.395], [3.906, 3.559, 7.916], [4.159, 0.345, 6.859], [8.342, 0.445, 11.819], [7.498, 8.298, 12.119], [9.396, 4.462, 7.157], [6.055, 6.352, 13.286], [4.7, 0.456, 10.903], [6.806, 7.455, 6.55], [1.114, 6.364, 7.444], [6.284, 1.548, 8.93], [2.072, 2.208, 9.033], [2.573, 7.153, 5.415], [4.028, 4.717, 9.036], [5.128, 5.672, 8.384], [0.158, 1.558, 10.949], [0.005, 8.845, 9.407], [6.64, 1.864, 7.364], [7.368, 5.939, 6.294], [4.974, 2.466, 12.679], [3.115, 9.143, 14.058], [9.745, 4.992, 13.801], [7.981, 9.504, 11.157], [9.496, 8.738, 6.622], [3.752, 9.564, 5.967], [1.523, 3.654, 6.923], [4.078, 1.124, 12.219], [0.732, 1.337, 9.475], [4.394, 3.981, 10.438], [0.493, 5.216, 5.227], [8.14, 5.663, 11.733], [6.892, 3.44, 7.087], [8.79, 3.056, 12.121], [9.544, 8.254, 8.183], [1.056, 6.641, 5.852], [10.491, 4.945, 11.255], [0.854, 10.218, 9.212], [2.598, 8.063, 13.009], [3.296, 7.754, 7.831], [2.926, 1.389, 6.706], [8.011, 1.134, 6.967], [2.169, 9.591, 15.289], [3.864, 3.506, 11.897], [10.473, 7.84, 5.67], [5.292, 7.533, 5.934], [9.605, 1.288, 6.939], [10.063, 10.273, 6.557], [5.562, 0.226, 9.556], [0.107, 3.94, 6.219], [7.954, 8.522, 6.08], [10.096, 2.412, 5.83], [6.936, 6.734, 12.05], [0.638, 4.257, 17.009], [0.392, 0.602, 16.864], [2.018, 4.106, 20.956], [8.738, 0.605, 22.338], [7.3, 2.305, 17.071], [4.736, 7.611, 20.762], [3.491, 0.607, 22.348], [6.152, 2.357, 21.237], [5.567, 7.06, 16.803], [1.941, 9.479, 17.353], [1.722, 2.387, 17.02], [9.989, 4.109, 20.752], [0.628, 2.375, 19.008], [9.988, 0.608, 20.756], [4.787, 2.36, 22.714], [5.912, 9.315, 18.98], [4.737, 0.611, 20.76], [0.905, 5.857, 21.238], [8.717, 9.287, 18.957], [8.857, 9.455, 14.738], [8.195, 2.255, 15.302], [9.986, 7.608, 20.753], [2.017, 7.609, 20.958], [5.704, 1.065, 16.94], [10.035, 2.36, 22.712], [7.595, 9.358, 22.762], [7.594, 5.853, 22.767], [9.42, 0.604, 15.284], [6.152, 9.357, 21.24], [3.163, 3.738, 17.508], [5.928, 4.125, 17.044], [2.344, 2.358, 22.773], [9.721, 7.626, 18.596], [9.667, 0.542, 18.654], [3.4, 5.867, 15.519], [2.346, 9.358, 22.772], [0.698, 9.474, 19.022], [3.49, 7.607, 22.349], [7.267, 0.607, 20.946], [4.737, 4.115, 20.762], [2.017, 0.607, 20.959], [3.232, 7.8, 17.02], [0.904, 2.357, 21.241], [5.564, 2.387, 19.146], [7.282, 5.82, 17.488], [5.962, 5.898, 19.106], [10.036, 9.354, 22.712], [8.741, 7.604, 22.339], [9.798, 4.091, 18.617], [7.594, 2.355, 22.761], [4.724, 0.522, 18.563], [4.587, 7.701, 18.689], [0.903, 9.356, 21.241], [1.918, 5.857, 17.442], [7.267, 4.107, 20.947], [0.758, 7.566, 17.202], [8.561, 2.391, 18.731], [2.94, 0.876, 17.628], [7.264, 7.605, 20.954], [3.49, 4.107, 22.348], [10.036, 5.855, 22.709], [8.74, 4.105, 22.337], [0.712, 5.786, 19.1], [3.409, 9.326, 18.84], [4.787, 5.858, 22.724], [8.333, 7.429, 16.993], [2.344, 5.858, 22.768], [4.695, 4.216, 18.657], [2.149, 2.503, 15.162], [8.657, 5.844, 18.984], [4.789, 9.36, 22.718], [6.15, 5.855, 21.245], [3.432, 5.945, 18.777], [8.322, 0.478, 17.109], [3.406, 4.697, 12.826], [1.354, 6.036, 12.908], [4.309, 3.625, 15.05], [9.299, 5.559, 9.991], [7.428, 9.328, 17.59], [10.261, 1.309, 13.5], [8.463, 4.281, 16.981], [1.591, 1.802, 13.566], [4.274, 6.684, 13.095], [9.252, 3.946, 15.234], [8.51, 7.793, 15.13]]}, "structure_after_r2SCAN": {"cell_angstrom": [10.5, 10.5, 28.0], "elements": "Si Si O O Si O Si O Si Si O O O O O O Si O O Si O O Si O O O O O Si O O O O Si O O Si Si O O Si O Si Si O O Si Si O O O O O O Si O O O O O O O Si O O Si O Si Si O O Si O O O Hf Hf O Hf Hf O Hf Hf O O O O O O Hf O O O O O O O O O Hf Hf O O O Hf Hf O O O Hf O O O O Hf O Hf O O Hf Hf O Hf Hf Hf Hf O O O O O Hf O Hf O O O O O Hf O O O Hf O O O Sr Sr Li Li O O Li Li Li Li", "tags": "1010111100011110001000011011000000011001111000111010100111000110000100011122122211121221221112212221211211121222212111221211212111222211212111221111111111111", "positions_angstrom": [[9.511, 1.703, 12.06], [3.743, 7.962, 6.267], [9.423, 9.015, 10.566], [6.683, 7.696, 8.162], [9.357, 4.718, 12.228], [1.176, 7.741, 9.628], [4.44, 7.434, 15.735], [2.728, 5.639, 9.333], [7.82, 4.75, 7.32], [2.595, 2.684, 7.596], [5.491, 1.182, 6.433], [3.665, 0.161, 13.237], [4.562, 8.529, 14.563], [2.838, 2.308, 11.818], [6.792, 9.793, 10.044], [7.615, 5.301, 8.838], [2.109, 6.927, 8.576], [10.08, 1.79, 8.433], [6.15, 6.757, 10.568], [6.416, 6.373, 9.046], [4.412, 10.348, 8.395], [3.906, 3.559, 7.916], [4.159, 0.345, 6.859], [8.374, 0.538, 11.783], [7.513, 8.365, 12.124], [9.396, 4.462, 7.157], [6.084, 6.382, 13.246], [4.682, 0.558, 10.865], [6.806, 7.455, 6.55], [1.114, 6.364, 7.444], [6.284, 1.548, 8.93], [2.072, 2.208, 9.033], [2.573, 7.153, 5.415], [4.028, 4.717, 9.036], [5.128, 5.672, 8.384], [0.197, 1.586, 10.931], [0.007, 8.862, 9.401], [6.64, 1.864, 7.364], [7.368, 5.939, 6.294], [5.01, 2.567, 12.643], [3.168, 9.247, 13.956], [9.752, 5.085, 13.733], [7.994, 9.579, 11.165], [9.496, 8.738, 6.622], [3.752, 9.564, 5.967], [1.523, 3.654, 6.923], [4.087, 1.252, 12.175], [0.742, 1.338, 9.461], [4.454, 4.021, 10.423], [0.493, 5.216, 5.227], [8.199, 5.775, 11.658], [6.892, 3.44, 7.087], [8.82, 3.17, 11.982], [9.544, 8.254, 8.183], [1.056, 6.641, 5.852], [10.574, 5.062, 11.231], [0.87, 10.224, 9.188], [2.64, 8.121, 12.959], [3.296, 7.754, 7.831], [2.926, 1.389, 6.706], [8.011, 1.134, 6.967], [2.247, 9.732, 15.183], [3.902, 3.619, 11.889], [10.473, 7.84, 5.67], [5.292, 7.533, 5.934], [9.605, 1.288, 6.939], [10.063, 10.273, 6.557], [5.553, 0.245, 9.557], [0.107, 3.94, 6.219], [7.954, 8.522, 6.08], [10.096, 2.412, 5.83], [6.969, 6.795, 12.02], [0.874, 4.538, 16.885], [0.551, 0.884, 16.733], [2.283, 4.398, 20.828], [9.002, 0.897, 22.21], [7.446, 2.578, 17.054], [5.001, 7.903, 20.634], [3.756, 0.9, 22.219], [6.416, 2.649, 21.109], [5.791, 7.301, 16.646], [2.158, 9.74, 17.246], [1.923, 2.641, 16.888], [10.253, 4.402, 20.623], [0.874, 2.661, 18.88], [10.252, 0.9, 20.627], [5.052, 2.653, 22.586], [6.141, 9.614, 18.819], [5.001, 0.903, 20.631], [1.169, 6.15, 21.109], [8.96, 9.554, 18.886], [8.875, 9.753, 14.58], [8.237, 2.486, 15.231], [10.25, 7.901, 20.624], [2.282, 7.901, 20.829], [5.823, 1.381, 16.795], [10.3, 2.652, 22.583], [7.86, 9.65, 22.633], [7.859, 6.145, 22.638], [9.472, 0.848, 15.239], [6.416, 9.65, 21.111], [3.394, 3.946, 17.433], [6.138, 4.428, 16.925], [2.609, 2.65, 22.645], [9.961, 7.904, 18.485], [9.882, 0.823, 18.556], [3.567, 6.09, 15.458], [2.61, 9.65, 22.644], [0.928, 9.75, 18.893], [3.754, 7.9, 22.221], [7.531, 0.899, 20.818], [5.002, 4.407, 20.634], [2.281, 0.9, 20.831], [3.483, 8.084, 16.906], [1.169, 2.649, 21.113], [5.864, 2.669, 18.995], [7.527, 6.098, 17.387], [6.206, 6.192, 18.982], [10.301, 9.646, 22.584], [9.005, 7.896, 22.21], [10.042, 4.362, 18.501], [7.858, 2.647, 22.632], [4.921, 0.798, 18.438], [4.832, 7.987, 18.562], [1.168, 9.649, 21.112], [2.148, 6.118, 17.339], [7.532, 4.4, 20.819], [0.99, 7.81, 17.084], [8.803, 2.669, 18.657], [3.13, 1.118, 17.491], [7.528, 7.897, 20.826], [3.754, 4.399, 22.22], [10.3, 6.147, 22.58], [9.004, 4.397, 22.208], [0.957, 6.06, 18.988], [3.629, 9.59, 18.741], [5.051, 6.15, 22.595], [8.544, 7.729, 16.891], [2.608, 6.15, 22.64], [4.924, 4.503, 18.539], [2.366, 2.763, 15.03], [8.901, 6.126, 18.87], [5.053, 9.652, 22.59], [6.414, 6.147, 21.117], [3.684, 6.223, 18.641], [8.45, 0.742, 17.076], [3.494, 4.847, 12.782], [1.401, 6.076, 13.04], [4.567, 3.832, 14.984], [9.4, 5.661, 9.939], [7.653, 9.572, 17.556], [10.304, 1.536, 13.454], [8.673, 4.527, 16.903], [1.645, 2.009, 13.519], [4.296, 6.785, 12.998], [9.223, 4.11, 15.139], [8.441, 8.154, 15.054]]}, "run_times": ["melt and quench of 2 cells with the learned potential PET-MAD, 64 runs (157 atoms): 3,216 to 5,076 s each on 4 vCPUs (AMD EPYC).", "r²SCAN relaxation, 128 runs (157 atoms): 80 to 782 s each on 16 vCPUs (AMD EPYC, Intel Xeon).", "HSE06 single point, 4 runs (157 atoms): 375 to 654 s each on 16 vCPUs (AMD EPYC)."]}